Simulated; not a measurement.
{"formula": "Na6SnCl8", "space_group": "Fm-3m", "property": "band gap", "method": {"name": "HSE06, without phonons or spin–orbit coupling, but for the values that name the coupling", "program": "dft"}, "notes": ["The change that spin–orbit coupling makes to the gap is from HSE06 made self-consistent with it."], "structure": {"cell": {"a": 11.228}, "sites": [["Na", "24d", 0, 0.25, 0.25], ["Sn", "4a", 0, 0, 0], ["Cl", "8c", 0.25, 0.25, 0.25], ["Cl", "24e", 0.2509, 0, 0]], "relaxed_in": "r²SCAN+rVV10", "starting_structure": "a calculated one from the Alexandria database"}, "values": {"band_gap_eV": 4.33, "gap_type": "indirect", "valence_top_at": "W", "conduction_bottom_at": "L", "least_direct_gap_eV": 4.49, "least_direct_gap_at": "L", "band_gap_with_spin_orbit_eV": 4.27, "least_direct_gap_with_spin_orbit_eV": 4.43}, "ground_state": {"method": "r²SCAN+rVV10", "program": "dft", "energy_above_hull_meV_per_atom": 28, "band_gap_eV": 3.76, "band_gap_with_spin_orbit_eV": 3.69, "magnetic_order": "none"}, "notes_on_the_results": {"on_the_method": {"known_error": "In our tests on ten ionic halides to which it gave 4 to 6 eV, HSE06 was 1.1 to 2.6 eV narrower than the measured band gap."}}, "run_times": {"this_property": ["HSE06 single point with band energies (15 atoms, 16 k-points, bands at 2 k-points): 10 s on 16 vCPUs (Intel Xeon).", "HSE06+SOC single point with band energies (15 atoms, 16 k-points, bands at 2 k-points): 53 s on 16 vCPUs (AMD EPYC).", "Together these used 17 vCPU-minutes."]}}